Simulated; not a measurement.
{"formula": "Ca8NiPd2", "space_group": "Cm", "property": "orbital make-up of the electronic states", "method": {"name": "r²SCAN, with Löwdin's projections of the states", "program": "our DFT code", "known_error": "In our tests on 61 crystals, our DFT code and VASP agreed within 0.05 eV on a centre and 1 point on a share nine times in ten, but another choice of orbitals often changes a share by 10 to 60% of itself, and typically moves a centre by 0.1 eV, or by 0.3 for an early metal's d and 0.7 for a metal's p."}, "notes": ["Our DFT code projects the states on free atoms' orbitals, made orthogonal by Löwdin's method, and our own script averages over energy, so counts and shares are approximate.", "A shell's centre is the mean energy of the middle 80% of its filled states, over all its element's atoms, and its marks are the means around their 10% and 90% points. Its count includes its share of the bonds, so a formally empty shell has one too.", "Energies are from the Fermi level, and states are counted down to −12 eV. A shell may have gaps between its marks, so its centre is a mean and needn't be a level. Weight in a distant band can pull a mark far out, and the centre too.", "Densities of states are of both spins, and are converged to about 5%, except beside narrow peaks and in dips. Those at the Fermi level are averaged over about 0.1 eV, so beside a steep edge they take in its tail.", "The rest of the states lies in shells that aren't named, such as most elements' outer s, or in no orbital, as between the atoms. Most metals' empty p shells aren't projected on, so their neighbours' counts and shares take in part of that weight.", "The empty d shell of Ca is projected on for the shares, and not for the counts.", "The d shell of Ca is wide enough to take in part of the neighbours' states, so its weight at the Fermi level can be too high."], "values": {"filled_shells": {"Ni 3d": {"electrons_per_atom": 9.2, "centre_eV": -1.34, "lower_mark_eV": -1.5, "upper_mark_eV": -1.1}, "Pd 4d": {"electrons_per_atom": 9.7, "centre_eV": -3.0, "lower_mark_eV": -3.3, "upper_mark_eV": -2.8}}, "states_at_the_fermi_level_per_eV_per_atom": 0.48, "mean_states_per_eV_per_atom_in_ranges_from_the_fermi_level": {"−1.5 to 0 eV": 1.01, "−0.3 to 0 eV": 0.53, "0 to 0.3 eV": 0.65, "0 to 1.5 eV": 0.97}, "shares_at_the_fermi_level_percent": {"Ca 3d": 54, "Ni 3d": 4, "Pd 4d": 2, "the rest": 39}, "states_at_the_fermi_level_per_eV_per_atom_of_its_element": {"Ca 3d": 0.36, "Ni 3d": 0.23, "Pd 4d": 0.065}}, "structure": {"cell": {"a": 8.686, "b": 12.927, "c": 6.378, "beta": 109.39}, "sites": [["Ca", "2a", 0, 0, 0], ["Ca", "2a", 0.2905, 0, 0.6208], ["Ca", "4b", 0.1373, 0.2946, 0.7959], ["Ca", "4b", 0.3509, 0.369, 0.3899], ["Ca", "4b", 0.4366, 0.133, 0.1869], ["Ni", "2a", 0.6386, 0, 0.0123], ["Pd", "4b", 0.1534, 0.1848, 0.3199]], "relaxed_in": "r²SCAN", "starting_structure": "a calculated one from the Alexandria database"}, "ground_state": {"method": "r²SCAN", "program": "our DFT code", "energy_above_hull_meV_per_atom": 99, "magnetic_order": "none"}, "notes_on_the_results": {"notes": ["Within 1.5 eV of the Fermi level the density of states, per eV and atom and averaged over about 0.1 eV, is highest (3.24) at −1.35 eV. It stays above half of that from −1.53 to −1.23 eV, which reaches beyond those 1.5 eV. Within 1.5 eV of the Fermi level it is lowest (0.44) at −0.80 eV."]}, "run_times": {"this_property": ["Our DFT code, r²SCAN single point with density of states, 2 runs (11 atoms, 150 k-points, 1,100-point k-mesh for the density of states): 2.5 to 2.8 min each on 16 vCPUs (Intel Xeon).", "Of these, the runs added for the analysis of the shells (methods run: r²SCAN) used 44 vCPU-minutes.", "Of these, the runs added for the analysis of the Fermi level (methods run: r²SCAN) used 39 vCPU-minutes.", "A calculation may also rest on runs that weren't added for it."]}}